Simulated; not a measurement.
{"formula": "Ba4PdP2", "space_group": "I-42d", "property": "effective masses", "method": {"name": "r²SCAN+rVV10 without spin–orbit coupling or phonons, as the bare bands' conductivity masses, averaged over each edge's carriers at 300 K", "program": "The DFT code and BoltzTraP2 26.3.1", "known_error": "In our tests against HSE06 with spin–orbit coupling, r²SCAN's mean masses were 8% off for the electrons of 12 semiconductors and 13% off for the holes of nine, which were mostly too light."}, "notes": ["A carrier's mass is the harmonic mean over directions.", "The distance to the next band is the least at one k-point, among the states within 0.1 eV of the edge.", "Coordinates of k are in the reciprocal axes of the conventional cell."], "caution": "The crystal's structure or ground state is in some doubt; see the notes after the results.", "structure": {"cell": {"a": 9.713, "c": 9.706}, "sites": [["Ba", "16e", 0.0712, 0.1804, 0.3112], ["Pd", "4a", 0, 0, 0], ["P", "8d", 0.3744, 0.25, 0.125]], "relaxed_in": "r²SCAN+rVV10", "starting_structure": "a calculated one from the Alexandria database"}, "values": {"electron_mass_mₑ": 0.39, "electron_masses_by_direction_mₑ": {"in the ab plane": 1.5, "along c": 0.16}, "electron_density_of_states_mass_mₑ": 1.1, "effective_density_of_conduction_states_at_300_K_per_cm3": 2.8e+19, "conduction_bottom_at": "near k = (0.01, 0, 0.5)", "distance_to_the_next_conduction_band_eV": 0.68, "hole_mass_mₑ": 0.34, "hole_masses_by_direction_mₑ": {"in the ab plane": 0.76, "along c": 0.16}, "hole_density_of_states_mass_mₑ": 0.65, "effective_density_of_valence_states_at_300_K_per_cm3": 1.3e+19, "valence_top_at": "near k = (0.01, 0, 0.5)", "distance_to_the_next_valence_band_eV": 0.16}, "ground_state": {"method": "r²SCAN+rVV10", "program": "dft", "energy_above_hull_meV_per_atom": 0, "magnetic_order": "none"}, "notes_on_the_results": {"notes": ["The remaining notes are on the crystal's structure and ground state.", "At its size, the gap in r²SCAN+rVV10 is typically 20 to 40% too narrow, by our tests, and can be under half the real one."]}, "run_times": {"this_property": ["r²SCAN+rVV10 single point with band energies, 2 runs (14 atoms, 3×3×3 k-mesh): 13 s (bands at 1 k-point) and 22 s (bands at 18 k-points) on 4 vCPUs (AMD EPYC).", "r²SCAN+rVV10 single point with band energies, 5 runs (14 atoms, 3×3×3 k-mesh): from 24 s (bands at 112 k-points) to 60 s (bands at 320 k-points) on 16 vCPUs (AMD EPYC), summing to 3.7 min.", "BoltzTraP2, band interpolation and Boltzmann transport (14 atoms, 6 bands, 590 irreducible k-points): 8 s on 4 vCPUs (Intel Xeon).", "Together these used 62 vCPU-minutes."]}}